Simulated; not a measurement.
{"formula": "ZnSb", "space_group": "Pbca", "property": "the elastic constants, and the bulk, shear and Young's moduli", "method": {"name": "small strains, starting from the crystal as relaxed in vdW-DF3-opt2", "program": "VASP 6.6.1", "run_in": "vdW-DF3-opt2", "as_run": ["VASP strained the relaxed crystal, in vdW-DF3-opt2."], "in_general": "The cell is strained slightly along each independent direction, its atoms are relaxed, and the elastic constants are read from the stresses, in the ground state's own method and magnetic order. The moduli are Hill's means for a dense polycrystal at 0 K. They say how a perfect crystal gives at first, and nothing of when it yields or breaks. Our DFT code, VASP or ABINIT gives the forces and stresses, and our own scripts fit the constants to them. Outside our DFT code they also relax the atoms, and they correct VASP's stress for its cutoff."}, "notes": ["VASP strained the relaxed crystal, in vdW-DF3-opt2."], "values": {"bulk_modulus_in_GPa": 51, "shear_modulus_in_GPa": 29, "Young's_modulus_in_GPa": 74}, "structure": {"cell": {"a": 6.251, "b": 7.743, "c": 8.127}, "sites": [["Zn", "8c", 0.0424, 0.1065, 0.1268], ["Sb", "8c", 0.1419, 0.5839, 0.89]], "relaxed_in": "vdW-DF3-opt2", "starting_structure": "a measured one from the Crystallography Open Database"}, "notes_on_the_results": {"notes": ["Elastic constants in GPa (atoms relaxed under strains of about 1%, x along a and y in the plane of a and b): C₁₁ = 84.9, C₁₂ = 31.1, C₁₃ = 32.4, C₂₂ = 97.1, C₂₃ = 28.5, C₃₃ = 90.9, C₄₄ = 19.2, C₅₅ = 40.8, C₆₆ = 31.5.", "A polycrystal, by Hill's mean: bulk modulus 50.7 GPa, shear modulus 29.4 GPa, Young's modulus 74.0 GPa, Poisson's ratio 0.26."]}, "run_times": {"this_calculation": ["The learned potential PET-OMat, finite-difference Hessian to precondition DFT's relaxation, 6 runs (16 atoms): 9 to 16 s each on 4 vCPUs (Intel Xeon), summing to 75 s.", "VASP, vdW-DF3-opt2 relaxation in a fixed cell for the elastic constants, 6 runs (16 atoms, 504 k-points): from 21 min (3 steps) to 63 min (6 steps) on 32 vCPUs, summing to 3.9 h.", "Together these used 125 vCPU-hours."]}}